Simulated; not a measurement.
{"formula": "Cs3GaPu2Br9", "space_group": "P-3m1", "property": "band gap", "method": {"name": "HSE06, without phonons or spin–orbit coupling", "program": "dft", "known_error": "In our tests HSE06 left no gap in two magnets that are measured to have one of about 1 eV or more."}, "notes": ["The calculation keeps the crystal's symmetry, so it could miss a gap that needs orbitals or charges to order, or atoms to pair.", "The remaining notes are on the crystal's structure and ground state.", "A partly filled 5f shell has several states in r²SCAN, and a calculation can end in one that is up to 0.1 eV per atom above the lowest, with another gap and another ranking of the magnetic orders. In our tests, r²SCAN's volumes for metals with moments on plutonium ran from 6% too small to 10% too large.", "The ground state's moments on plutonium are the spins alone, without the orbital moments that spin–orbit coupling brings. The real moments on plutonium, and their order, may be quite different, and in many such metals they vanish.", "Without a U, r²SCAN+rVV10 can turn an insulating oxide or halide with moments into a metal.", "r²SCAN+rVV10 can give a metal moments that are too large, or that the real one lacks, and can choose the wrong order."], "caution": "The crystal's structure or ground state is in some doubt; see the notes after the results.", "structure": {"cell": {"a": 8.215, "c": 10.143}, "sites": [["Cs", "1a", 0, 0, 0], ["Cs", "2d", "1/3", "2/3", 0.3524], ["Ga", "1b", 0, 0, 0.5], ["Pu", "2d", "1/3", "2/3", 0.83], ["Br", "3e", 0.5, 0, 0], ["Br", "6i", 0.1667, 0.8333, 0.6733]], "relaxed_in": "r²SCAN+rVV10", "starting_structure": "a calculated one from the Alexandria database"}, "values": {"band_gap_eV": 0.0}, "ground_state": {"method": "r²SCAN+rVV10", "program": "dft", "energy_above_hull_meV_per_atom": 107, "band_gap_eV": 0.0, "band_gap_with_spin_orbit_eV": 0.0, "magnetic_order": "antiferromagnetic", "kind_of_order_is_decided_in_this_method": false}, "notes_on_the_results": {"notes": ["The bands touch, cross or nearly do, so any gap is under 0.05 eV.", "The band edges aren't followed once the gap has closed, so how far the bands overlap or have crossed is unknown.", "The remaining notes are on the crystal's structure and ground state.", "The magnetic order is undecided, since the lowest states are too close to rank with confidence.", "In its magnetic order, a distortion strains the crystal by up to 0.3% and shifts atoms by up to 0.03 Å, which is averaged out in the structure that is given.", "The ground state's Fermi level lies about 0.1 eV above a gap of about 0.4 eV, with 2 electrons between them for every 30 atoms. DFT can miss strong correlation in the 5f bands of plutonium, so the real states at the Fermi level may be quite different."]}, "run_times": {"this_property": ["HSE06 single point with band energies (30 atoms, 4 k-points, bands at 6 k-points, spin-polarised): 47 min on 32 vCPUs (Intel Xeon).", "PBEsol+U single point, 3 runs (30 atoms, 3 k-points, spin-polarised): 33 to 85 s each on 4 vCPUs (Intel Xeon), summing to 2.9 min.", "PBEsol+U single point (30 atoms, 3 k-points, spin-polarised): 81 s on 16 vCPUs (Intel Xeon).", "PBEsol+U search for the lowest filling of the orbitals (30 atoms, 3 k-points, spin-polarised, light settings): 20 min on 4 vCPUs (Intel Xeon).", "HSE06 single point with band energies, with its SCF unconverged, 2 runs (30 atoms, 4 k-points, bands at 6 k-points, spin-polarised): 12 min to 3.0 h each on 32 vCPUs (Intel Xeon).", "Together these used 130 vCPU-hours."]}}